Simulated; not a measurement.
{"formula": "Pd14GaGe", "space_group": "Amm2", "property": "electric field gradients and quadrupole couplings", "method": {"name": "r²SCAN", "program": "our DFT code", "known_error": "In our tests on 74 crystals, 83 quadrupole couplings of various elements lay typically 10% from the measured ones, and within 25% four times in five, though small ones can be far off."}, "notes": ["The gradients are for atoms at rest. Vzz is the tensor's principal value of largest size. A coupling is the size of eQVzz/h, for the isotope's tabulated quadrupole moment Q (Stone, IAEA, INDC(NDS)-0833, 2021). A site's number counts its element's sites in the structure's order."], "caution": "Some of these results are doubtful; see the notes after them.", "values": {"sites": {"Pd1": {"Vzz_1e21_V_per_m2": -2.5, "asymmetry": 0.91, "isotope": "105Pd", "quadrupole_coupling_size_MHz": 40.0, "highest_NQR_line_MHz": 10.7}, "Pd2": {"Vzz_1e21_V_per_m2": -2.52, "asymmetry": 0.62, "isotope": "105Pd", "quadrupole_coupling_size_MHz": 40.2, "highest_NQR_line_MHz": 11.3}, "Pd3": {"Vzz_1e21_V_per_m2": -1.83, "asymmetry": 0.82, "isotope": "105Pd", "quadrupole_coupling_size_MHz": 29.3, "highest_NQR_line_MHz": 7.98}, "Pd4": {"Vzz_1e21_V_per_m2": 1.6, "asymmetry": 0.61, "isotope": "105Pd", "quadrupole_coupling_size_MHz": 25.6, "highest_NQR_line_MHz": 7.21}, "Pd5": {"Vzz_1e21_V_per_m2": -1.58, "asymmetry": 0.72, "isotope": "105Pd", "quadrupole_coupling_size_MHz": 25.2, "highest_NQR_line_MHz": 6.97}, "Pd6": {"Vzz_1e21_V_per_m2": -5.27, "asymmetry": 0.91, "isotope": "105Pd", "quadrupole_coupling_size_MHz": 84.1, "highest_NQR_line_MHz": 22.6}, "Pd7": {"Vzz_1e21_V_per_m2": 4.89, "asymmetry": 0.24, "isotope": "105Pd", "quadrupole_coupling_size_MHz": 78.1, "highest_NQR_line_MHz": 23.2}, "Ga": {"Vzz_1e21_V_per_m2": -5.02, "asymmetry": 0.25, "Vzz_axis": "along a", "isotope": "69Ga", "quadrupole_coupling_size_MHz": 20.8, "highest_NQR_line_MHz": 10.5}, "Ge": {"Vzz_1e21_V_per_m2": -6.2, "asymmetry": 0.07, "isotope": "73Ge", "quadrupole_coupling_size_MHz": 29.4, "highest_NQR_line_MHz": 4.9}}}, "structure": {"cell": {"a": 8.884, "b": 5.812, "c": 9.234}, "sites": [["Pd", "2a", 0, 0, 0], ["Pd", "2a", 0, 0, 0.4969], ["Pd", "4c", 0.2451, 0, 0.6853], ["Pd", "4c", 0.2462, 0, 0.1895], ["Pd", "4d", 0, 0.2486, 0.7518], ["Pd", "4e", 0.5, 0.249, 0.6509], ["Pd", "8f", 0.2713, 0.2466, 0.9362], ["Ga", "2b", 0.5, 0, 0.389], ["Ge", "2b", 0.5, 0, 0.8845]], "relaxed_in": "r²SCAN", "starting_structure": "a calculated one from the Alexandria database"}, "ground_state": {"method": "r²SCAN", "program": "our DFT code", "energy_above_hull_meV_per_atom": 66, "magnetic_order": "none"}, "notes_on_the_results": {"notes": ["By Löwdin's projections, Ga's p orbital along the axis of Vzz holds 0.78 electrons, and the two across it 0.68 each on average. These counts move charge from anions to cations, so they compare only between sites with like neighbours, and to about 0.03 electron. In our tests an imbalance of under 0.2 electron followed the gradient poorly.", "The gradient at Pd1, Pd2, Pd3, Pd4, Pd5, Pd6 and Pd7 is what is left of large parts that cancel. In our repeats of gradients over 0.3 × 10²¹ V/m² that passed our other checks, our DFT code's and VASP's sizes differed by over a quarter at 3 of 36 sites of Pd and 12 of 55 of Pt.", "At Pd1, Pd2, Pd3, Pd4, Pd5, Pd6, Pd7 and Ge, a coarser mesh of k-points may change the gradient by up to a quarter, or by 0.04 × 10²¹ V/m² where it is small.", "Where the asymmetry is near 1, Vzz's sign and axis say little."]}, "run_times": {"this_property": ["Our DFT code, r²SCAN single point with electric field gradients, 2 runs (16 atoms): 39 s (360 k-points) and 58 s (864 k-points) on 16 vCPUs (Intel Xeon).", "Our DFT code, r²SCAN single point (16 atoms, 1,008 k-points): 1.8 min on 16 vCPUs (Intel Xeon).", "Together these used 54 vCPU-minutes."]}}